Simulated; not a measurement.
{"formula": "NaTm(SO4)2", "space_group": "P2_1/m", "property": "lattice thermal conductivity", "of": {"temperature_K": 600}, "method": {"name": "the phonons' Boltzmann equation with three-phonon, four-phonon and isotope scattering, and wave-like tunnelling between branches, on forces from r²SCAN", "program": "Our DFT code, phono3py 4.13 and FourPhonon 1.3, with our own scripts for the force constants", "known_error": "In our tests near 300 K, some in PBEsol, crystals that were too anharmonic for this method or had imaginary modes came out at 0.3 to 4 times the measured value."}, "notes": ["The crystal is taken as perfectly ordered, and any mixing of its elements on one kind of site, as in a solid solution, would usually lower the conductivity, and greatly if their masses differ widely.", "An element's sites are numbered in the order in which the structure lists them.", "Wavevectors q are in the reciprocal axes of the conventional cell.", "Our tests of these vibrations against measurement had no crystal with a partly filled 4f shell in the core.", "The remaining notes are on the crystal's structure and ground state.", "Tm is calculated as trivalent, with its 4f electrons held in the core, so their moment and levels are left out. Its PAW file is pslibrary's, regenerated with an added f projector that was set by agreement with VASP.", "Tm's empty 4f level may really lie below the conduction band, and narrow the gap.", "The gap in r²SCAN is usually too narrow, unless a real 4f level lies inside it."], "caution": "Some of these results are doubtful; see the notes after them.", "structure": {"cell": {"a": 4.629, "b": 6.806, "c": 9.547, "beta": 97.4}, "sites": [["Na", "2e", 0.1234, 0.25, 0.3499], ["Tm", "2e", 0.1455, 0.25, 0.8215], ["S", "2e", 0.6367, 0.25, 0.0719], ["S", "2e", 0.6604, 0.25, 0.5938], ["O", "2e", 0.3153, 0.25, 0.0606], ["O", "2e", 0.3544, 0.25, 0.625], ["O", "2e", 0.6632, 0.25, 0.4423], ["O", "2e", 0.7056, 0.25, 0.9228], ["O", "4f", 0.1823, 0.5787, 0.3349], ["O", "4f", 0.24, 0.5749, 0.8527]], "relaxed_in": "r²SCAN", "starting_structure": "a calculated one from the Materials Project"}, "values": {"conductivity_W_per_m_K": null}, "ground_state": {"method": "r²SCAN", "program": "our DFT code", "energy_above_hull_meV_per_atom": 0, "magnetic_order_without_4f_moments": "none"}, "notes_on_the_results": {"notes": ["The conductivity isn't settled, since at 600 K the calculated widths of its phonons are on average 9.7% of their frequencies, and we trust this perturbation theory only up to 8%. Without four-phonon scattering, whose calculated rates are unsure once they are so high, the mean width would be 4.9%. The fitted force constants give no imaginary phonon.", "The solution itself came to 1.05 W/(m K), as a mean over directions. That and the figures below may be far off, and count as no values. In our tests, crystals that were too anharmonic mostly came out at 0.4 to 0.9 times their measured conductivities, but CuI at 4 times. The force constants were fitted to the forces in 70 randomly displaced supercells, with Born charges found by perturbation theory in our DFT code with r²SCAN.", "By direction, the solution came to 1.20 W/(m K) along a, 1.23 along b and 0.71 along c.", "The heat capacity is 2.86 MJ/(m³ K). In displacements as large as classical thermal motion's, the cubic forces are 18% of the harmonic ones. The strongest bonds set that figure, which says little of a loosely held atom. Over all the modes, most of which carry little heat, the phonons' widths are on average 9.7% of their frequencies, and would be 4.9% without four-phonon scattering. Four-phonon collisions make 32% of the scattering of those that carry the heat.", "Half of the heat is carried by phonons below 58 cm⁻¹, and nine tenths below 412, in a spectrum that reaches 1314 and whose widest gap runs from 700 to 1005. Half is carried by free paths of over 3.9 nm, in modes that hold 1.1% of the heat capacity. Half is carried by phonons that are faster than 2.2 km/s, and half by those that live longer than 1.6 ps. These medians follow whichever modes still carry the heat, so more scattering can raise them.", "By frequency, in steps of 100 cm⁻¹ from zero, the shares of the heat are 76, 8, 5, 1, 2, 2 and 2%, with 4% above 700. By branch, counted from the lowest at each wavevector, the first 6 carry 30, 20, 12, 8, 3 and 2%, and the other 66 together 25%.", "These are the 8 modes with the largest shares of the heat on this mesh of 225 wavevectors, each with its number of equivalent wavevectors, its frequency, speed and lifetime, and their joint share: branch 1 at q = (0, 0, 1/5), ×2, 14 cm⁻¹, 2.3 km/s, 22 ps, 3.6%; branch 1 at q = (1/9, 0, 0), ×2, 18 cm⁻¹, 2.5 km/s, 13 ps, 2.9%; branch 2 at q = (0, 1/5, 0), ×2, 29 cm⁻¹, 3.1 km/s, 6.2 ps, 2.8%; branch 1 at q = (0, 1/5, 0), ×2, 14 cm⁻¹, 1.4 km/s, 27 ps, 2.7%; branch 1 at q = (0, 1/5, 1/5), ×4, 22 cm⁻¹, 1.9 km/s, 9.0 ps, 2.4%; branch 3 at q = (1/9, 0, 0), ×2, 37 cm⁻¹, 4.4 km/s, 2.9 ps, 2.0%; branch 1 at q = (1/9, 1/5, 0), ×4, 30 cm⁻¹, 2.7 km/s, 3.4 ps, 1.8%; branch 2 at q = (0, 0, 1/5), ×2, 17 cm⁻¹, 2.7 km/s, 8.1 ps, 1.7%. The modes nearest Γ also stand for the longer waves that the mesh misses, so their shares, and those of the lowest frequencies, depend on the mesh. The four-phonon rates are sampled at random, so the lifetime and share of a mode that is scattered mostly that way can be far off.", "It would be 37% higher without four-phonon scattering, the same with one isotope of each element, and the same by relaxation times, which treat every collision as resisting the flow. Tunnelling between modes gives 44% of it, or 0.46 W/(m K), which is left out of the shares of the heat above. Our own correction for the longest sound waves, which phono3py's mesh samples poorly, gives 8% of the conductivity. In grains of 100 nm, whose walls scatter every phonon, it is 1.00 W/(m K), or 95% as much. That includes 0.46 W/(m K) of tunnelling, which was calculated again with the walls' scattering added to the modes' widths. Of the heat in those grains, tunnelling aside, half is carried below 59 cm⁻¹ and nine tenths below 423, and the lowest three branches carry 59%. With tunnelling, the conductivity within such a grain is 1.14 W/(m K) along a, 1.18 along b and 0.67 along c. Tunnelling isn't calculated again for the mean values without four-phonon scattering and with one isotope of each element, but is held at 0.46 W/(m K).", "By the fitted force constants, the lowest optical mode at Γ is 53 cm⁻¹, with 46% of its kinetic energy on Tm, 30% on O (12% on O5) and 15% on S (10% on S2); and the lowest mode of the waves that double the cell, at q = (0, 0, 1/2), is 27 cm⁻¹, moving the atoms mostly along b, with 55% of its kinetic energy on Tm, 29% on O (11% on O6) and 13% on S (11% on S1). Under 40 cm⁻¹ the fit can be off by tens of cm⁻¹, and can hide a weak instability. A mode can be low because its atoms are heavy, so these shares needn't show which atom is held most loosely.", "At 600 K its phonons are strongly damped. Heat then also shifts their frequencies, which is left out, and can change the value by a third or more. The 4f levels of Tm, which scatter phonons and hold heat in a real crystal, are left out.", "A separate calculation of its harmonic spectrum, by frozen waves, found no imaginary mode at its own wavevectors.", "The remaining notes are on the crystal's structure and ground state.", "An estimate puts this formula's other structure higher. It rests on a stored DFT result in VASP's r²SCAN, shifted by a fit to the scale of our DFT code's r²SCAN. Only the shift depends on a structure that a learned potential relaxed."]}, "run_times": {"this_property": ["Drawing of randomly displaced supercells: 3 s on 4 vCPUs (AMD EPYC).", "Our DFT code, r²SCAN single point, 70 runs: from 6 s (120 atoms, 2 k-points) to 22 s (120 atoms, 6 k-points) on 16 vCPUs (AMD EPYC), summing to 16 min.", "Our DFT code, r²SCAN single point, 4 runs (72 atoms, 3 k-points): 16 to 18 s each on 4 vCPUs (AMD EPYC), summing to 67 s.", "Our DFT code, r²SCAN DFPT permittivity and Born charges with their ground state (24 atoms, 30 k-points): 82 s on 16 vCPUs (AMD EPYC).", "phono3py and FourPhonon, phonon Boltzmann transport with three-phonon scattering and randomly sampled four-phonon processes, after a fit of force constants to given forces (24 atoms, 225 three-phonon q-points): 9.2 min on 16 vCPUs (AMD EPYC).", "Together these used 7.1 vCPU-hours."]}}